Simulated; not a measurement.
{"formula": "MgCo3Al2", "space_group": "P4/mmm", "property": "magnetic moments under pressure", "method": {"name": "r²SCAN, from cells of slightly less and more volume with the shape and atoms relaxed, at 0 K", "program": "dft", "known_error": "In our tests of r²SCAN on three strongly magnetic metals, the net moment's fall with pressure was within 12% of the measured one in two of them, but three times too small in YFe₂, and in 29 crystals whose d ln m/d ln V was 1 or more, another meta-GGA found no magnetic order in half, and typically differed by a factor of two in the rest."}, "notes": ["The remaining notes are on the crystal's structure and ground state.", "r²SCAN puts the magnetic metals Cr, Fe and Co too low in energy beside many of their compounds, so one that has been made can seem unstable, most of all where that element is among its competing phases."], "caution": "The crystal's structure or ground state is in some doubt; see the notes after the results.", "values": {"log_moment_slope_with_log_volume": 13.2, "hydrostatic_bulk_modulus_GPa": 117}, "structure": {"cell": {"a": 2.861, "c": 8.811}, "sites": [["Mg", "1a", 0, 0, 0], ["Co", "1d", 0.5, 0.5, 0.5], ["Co", "2h", 0.5, 0.5, 0.1859], ["Al", "2g", 0, 0, 0.3374]], "relaxed_in": "r²SCAN", "starting_structure": "a calculated one from the Alexandria database"}, "ground_state": {"method": "r²SCAN", "program": "dft", "energy_above_hull_meV_per_atom": 111, "magnetic_order": "antiferromagnetic"}, "notes_on_the_results": {"notes": ["With 2% less and more volume (steps of 0.02 in ln V), and the shape and atoms relaxed, in the same magnetic order, the pressure changes by +2.46 and −2.21 GPa, which is a bulk modulus of 117 GPa. Each 1% of volume changes a by 0.26% and c by 0.49%.", "The integral of the spin density's size, which is 0.29 μB per atom, changes by −28.34% when squeezed and by +24.53% when stretched, so d ln m/d ln V is 13.22.", "The remaining notes are on the crystal's structure and ground state.", "DFT often gives a metal weak moments that the real one lacks, so this one's may not be real."]}, "run_times": {"this_property": ["r²SCAN relaxation in a fixed cell, 6 runs (12 atoms, 576 k-points, spin-polarised): from 13 s (3 steps) to 43 s (4 steps) on 16 vCPUs, summing to 2.5 min."]}}